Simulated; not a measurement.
{"step": "Ti(NH)Br2* + H* → Ti(NH)Br* + HBr*", "face": "TiN(100)", "about": "Part of a network of reactions for the thermal atomic layer deposition of TiN on itself. The slab was cut from the crystal at rev-vdW-DF2's lattice (a = 4.230 Å), and is 6.4 Å thick, with its lowest 50% of atoms held and N and Ti outermost. In rev-vdW-DF2 it had the lowest surface energy of 6 endings with the film's own formula, of 6 low-index faces that aren't polar, each in its smallest cell. In rev-vdW-DF2's tests of this slab with Cl, CO and an adatom, a finer k-mesh than the energies' moved an energy of adsorption by up to 0.03 eV (1.4%), a wider cell (where the site was the same) by 0.010 eV (0.5%), and more held layers by 0.12 eV (6.2%), where the percentages are of those energies' mean size. Its low work function can bring the program's warning of density in the vacuum, but 7.5 Å more vacuum moved the energies of NH₃, NH₂ and Br by under 0.001 eV (0.1% of their binding). Vibrations are taken on a rigid slab, so by the reduced mass the stretch of a bond to one of its N, other than H's, can be a quarter or more too low.", "method": "Plane-wave PAW DFT in our DFT code. rev-vdW-DF2 made the structures and vibrations, from starts that learned potentials proposed, and r²SCAN+rVV10, optB88-vdW and RPBE are single points on those structures. optB88-vdW is close kin to rev-vdW-DF2, so their agreement shows little, and RPBE has no dispersion, so it binds large fragments too weakly. A star marks what is adsorbed. Each fragment is alone in its cell on a clean face, where a film that grows is crowded and rough. Energies are electronic, with no zero-point energy unless they say so. The slab is Ti48N48, with its lowest 48 atoms held, in a cell of 1.07 nm² by 22.5 Å, with a dipole correction. Its k-mesh is 2×2 shifted for structures and 3×3 for energies, which are extrapolated from a Gaussian smearing of 0.2 eV. Each energy had a search for lower electronic states. rev-vdW-DF2's also tested for a magnet, and the other methods have spin only where it found one. Wavenumbers are with the slab held still, so by the reduced mass the stretch of a bond to one of its atoms is too low, by up to about half where that atom is much the lighter. Reactants and products are each at their lowest found, and apart, from runs that aren't among those timed here. Atoms count as bonded within 1.22 times the sum of their covalent radii plus 0.1 Å, and hollows of different stacking aren't told apart.", "search": "The learned potential PET-MAD began 36 scans and 80 guesses with the bonds half made, and refined the lowest. DFT tried 1 of the lowest paths, and a lower one may exist. Moves between sites and conformers are taken to be faster than the step. One calculator jumped between all these structures, which is the likely cause of any warning on its trajectory's energy.", "known_errors": ["Against 15 barriers of small molecules on Ru, Rh, Ir and NiAl, derived from measurements (three are those of functionals that match molecular beams, one of them RPBE), the mean absolute error was 0.41 eV (46% of the mean size) in rev-vdW-DF2, 0.50 (55%) in r²SCAN+rVV10, 0.35 (39%) in optB88-vdW and 0.16 (18%) in RPBE. On average rev-vdW-DF2 put the 7 from the gas 0.56 eV (77%) too low, the 5 splittings on the surface 0.29 eV (31%) too low and the 3 recombinations 0.28 eV (22%) too high. In rev-vdW-DF2, 29 differences between them of over 0.2 eV (0.87 on average) were 58% off, and 86% had the right sign. So rev-vdW-DF2 missed our pass mark (0.2 eV and 25%, with differences under 50% off and 85% right in sign). RPBE met it. Trends between faces are barely tested. No measured case had a halogen, a precursor or a large ligand, or was on Mo or a silicide.", "In all 26 whole reactions that were checked against tabulated enthalpies (of metal halides, carbonyls and RuO₄), all four methods put the way from the gaseous precursor to the film too far uphill, by a mean 1.6 to 1.9 eV a molecule (47% to 57% of the mean size). Their spread doesn't show this error, and how it's shared among the steps is unknown.", "A random 162 steps were searched again on PET-MAD alone, about three times as hard and from another seed. In rev-vdW-DF2 its top was over 0.1 eV lower (about 14% of a typical barrier) in 24, and that much higher in 11. Only 10 of the lower ones were converged saddles that lead to the products, and those were at most 0.5 eV lower.", "As a test of the program alone, VASP made r²SCAN+rVV10 single points on the same structures for 1099 steps of smaller fragments without spin. Its barriers differed from our DFT code's by a mean 0.004 eV (0.6% of their mean size), and by at most 0.03."], "outcome": "On the lowest proposed path DFT couldn't converge this step's saddle, so the barrier is only an estimate, which may be too high or too low. The top is no stationary point: DFT relaxed it with its reacting coordinates held where PET-MAD's path was highest, and with springs on any other bond within the adsorbate that was about to part. ", "in_rev-vdW-DF2": {"apart": {"Ti(NH)Br2*": "Ti to 1 N and 4 Ti; Br to 1 Ti (×2); N to 1 Ti", "H*": "H to 1 Ti", "Ti(NH)Br*": "Ti to 1 N and 4 Ti; Br to 1 Ti; N to 1 Ti"}, "at_the_top": {"bonds_to_the_slab_Å": {"Ti1–N(s)": [1.95], "Ti1–Ti(s)": [2.81, 2.9, 3.21, 3.23], "Br2–Ti(s)": [3.11], "Br3–Ti(s)": [2.95], "N4–Ti(s)": [2.05]}, "own_bonds_Å": {"Ti1–Br2": 2.45, "Ti1–N4": 1.81, "N4–H5": 1.02, "Br3–H6": 1.51}, "bader_charge_e": -0.3, "bader_charges_e": {"Ti1": 1.44, "Br2": -0.65, "Br3": -0.4, "N4": -1.3, "H5": 0.36, "H6": 0.25}, "work_function_eV": {"clean": 3.17, "with_it": 3.92}, "d_band_centre_of_the_bonded_atoms_when_clean_eV": 0.79, "moment_of_the_cell_μB": 0.83, "largest_move_of_a_slab_atom_Å": 0.2, "wavenumbers_cm-1": "79i 18i 20 33 56 62 134 174 235 320 387 405 460 523 538 740 1451 3413"}}, "notes": ["HBr* has no energy, as it relaxed to Br* + H*."], "doubts": ["Some of these results are doubtful; see the notes after them."], "notes_on_the_results": {"doubts": ["No minimum was found for HBr on this face, so the barrier leaves out the products. With HBr as a gas they lie 2.45 eV above the reactants in rev-vdW-DF2, and 0.14 eV above this top, so freeing it takes at least that much more."]}, "run_times": ["a search for a fragment's poses with the learned potential PET-MAD (101 atoms): 637 s on 16 vCPUs (Intel Xeon).", "a search for a step's saddles with the learned potential PET-MAD (102 atoms): 4,032 s on 16 vCPUs (Intel Xeon).", "rev-vdW-DF2 search for a saddle and its ends in our DFT code, with the learned potential PET-MAD choosing the steps (102 atoms): 378 s on 16 vCPUs (AMD EPYC).", "rev-vdW-DF2 relaxation of a slab in our DFT code (96 atoms): 72 s on 16 vCPUs (Intel Xeon).", "rev-vdW-DF2 single point on a slab in our DFT code, with a search for lower electronic states, 2 runs (96 atoms): 50 to 317 s each on 16 vCPUs (AMD EPYC, Intel Xeon).", "r²SCAN+rVV10 single point on a slab in our DFT code, with a search for lower electronic states (96 atoms): 131 s on 16 vCPUs (AMD EPYC).", "optB88-vdW single point on a slab in our DFT code, with a search for lower electronic states (96 atoms): 105 s on 16 vCPUs (Intel Xeon).", "RPBE single point on a slab in our DFT code, with a search for lower electronic states (96 atoms): 47 s on 16 vCPUs (Intel Xeon).", "rev-vdW-DF2 single point on a slab in our DFT code, with a search for lower electronic states (102 atoms): 770 s on 32 vCPUs (Intel Xeon).", "r²SCAN+rVV10 single point on a slab in our DFT code, with a search for lower electronic states (102 atoms): 383 s on 32 vCPUs (Intel Xeon).", "optB88-vdW single point on a slab in our DFT code, with a search for lower electronic states (102 atoms): 274 s on 32 vCPUs (Intel Xeon).", "RPBE single point on a slab in our DFT code, with a search for lower electronic states (102 atoms): 119 s on 32 vCPUs (AMD EPYC).", "rev-vdW-DF2 force constants of an adsorbate by finite differences in our DFT code (102 atoms): 653 s on 16 vCPUs (AMD EPYC)."]}